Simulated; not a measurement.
{"formula": "Bi2Ga4O9", "space_group": "Pbam", "property": "thermal expansion", "method": {"name": "harmonic phonons by finite displacements in r²SCAN", "program": "Our DFT code for the forces and phonopy 4.13 for the interpolation, with our own scripts for the force constants and sums", "known_error": "In our tests of r²SCAN, 11 of 136 crystals with a measured structure had an imaginary mode, and in 7 crystals whose lowest mode was at 20i to 73i cm⁻¹, VASP's lay within 9 cm⁻¹ of it."}, "notes": ["The vibrations are calculated without spin–orbit coupling, which can shift them with such heavy atoms.", "The remaining notes are on the crystal's structure and ground state.", "With spin–orbit coupling a gap in r²SCAN is usually too narrow, so it needn't be nearer the real one than the gap without."], "caution": "Some of these results are doubtful; see the notes after them.", "structure": {"cell": {"a": 7.965, "b": 8.311, "c": 5.906}, "sites": [["Bi", "4g", 0.1748, 0.3297, 0], ["Ga", "4e", 0, 0, 0.2582], ["Ga", "4h", 0.1493, 0.6632, 0.5], ["O", "2d", 0, 0.5, 0.5], ["O", "4g", 0.1473, 0.0685, 0], ["O", "4h", 0.1321, 0.0926, 0.5], ["O", "8i", 0.1301, 0.7929, 0.2433]], "relaxed_in": "r²SCAN", "starting_structure": "a measured one from the Crystallography Open Database"}, "values": {"mean_linear_expansion_at_300_K_1e-6_per_K": null}, "ground_state": {"method": "r²SCAN", "program": "our DFT code", "energy_above_hull_meV_per_atom": 0, "magnetic_order": "none"}, "notes_on_the_results": {"notes": ["No expansion was calculated, since the quasi-harmonic approximation needs every phonon to be real.", "There are imaginary modes at 4 of the 8 wavevectors that were calculated. The lowest calculated mode is 39i cm⁻¹ at Γ. It has 56% of its kinetic energy on O and 35% on Bi, and moves the atoms mostly along c. O moves furthest. So the crystal would distort at 0 K, unless zero-point motion prevents it. Heat can make such a structure stable, which harmonic phonons can't show.", "The remaining notes are on the crystal's structure and ground state.", "The ground state's band edges weren't searched for again with spin–orbit coupling, so its gap with that may be too wide.", "Without spin–orbit coupling, a wide gap in r²SCAN of an oxide of Bi is typically within about 10% of the measured edge of absorption."]}, "run_times": {"this_property": ["Our DFT code, r²SCAN single point (30 atoms, 32 k-points): 28 s on 4 vCPUs (AMD EPYC).", "Our DFT code, r²SCAN single point, 121 runs: from 12 s (30 atoms, 32 k-points) to 48 s (60 atoms, 16 k-points) on 16 vCPUs (AMD EPYC), summing to 66 min.", "Our DFT code, r²SCAN DFPT permittivity and Born charges with their ground state (30 atoms, 24 k-points, further k-points of its own for the field's response): 32 s on 16 vCPUs (AMD EPYC).", "phonopy, phonon spectrum and thermal properties from given force constants (30 atoms): 7 s on 4 vCPUs (AMD EPYC).", "phonopy, phonon density of states from given force constants (30 atoms): 3 s on 4 vCPUs (AMD EPYC).", "Together these used 18 vCPU-hours."]}}